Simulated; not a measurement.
{"formula": "BaFe2Cl8", "space_group": "C2/c", "property": "band gap", "method": {"name": "HSE06, without phonons or spin–orbit coupling", "program": "dft", "known_error": "In our tests on 44 magnetic insulators of 3d metals, HSE06 missed the measured gap, mostly an edge of absorption, by 0.7 eV on average, and was usually too wide."}, "notes": ["Excitations within a partly filled d shell can absorb light far below this gap.", "Coordinates of k are in the reciprocal axes of the conventional cell.", "The remaining notes are on the crystal's structure and ground state.", "r²SCAN+U+rVV10 can choose the wrong magnetic order, or give one to a crystal that really has none."], "caution": "The crystal's structure or ground state is in some doubt; see the notes after the results.", "structure": {"cell": {"a": 19.551, "b": 7.243, "c": 12.785, "beta": 133.29}, "sites": [["Ba", "4e", 0, 0.134, 0.25], ["Fe", "8f", 0.1008, 0.2827, 0.6853], ["Cl", "8f", 0.0487, 0.2006, 0.9562], ["Cl", "8f", 0.1256, 0.4408, 0.2782], ["Cl", "8f", 0.1444, 0.2844, 0.5656], ["Cl", "8f", 0.18, 0.0694, 0.8545]], "relaxed_in": "r²SCAN+U+rVV10 (U = 2.5 eV on Fe)", "starting_structure": "a calculated one from the Alexandria database"}, "values": {"band_gap_eV": 3.67, "gap_type": "indirect", "valence_top_at": "zone-boundary point k = (0.5, 0.5, −0.5)", "conduction_bottom_at": "zone-boundary point k = (0, 0, 0.5)", "least_direct_gap_eV": 3.7, "least_direct_gap_at": "Γ", "sizes_of_the_largest_moments_within_atomic_spheres_μB": {"Fe": 3.94, "Cl": 0.15}}, "ground_state": {"method": "r²SCAN+U+rVV10", "program": "dft", "energy_above_hull_meV_per_atom": 37, "band_gap_eV": 2.77, "magnetic_order": "antiferromagnetic"}, "notes_on_the_results": {"notes": ["The remaining notes are on the crystal's structure and ground state.", "The crystal's relaxation moved far from the starting structure."]}, "run_times": {"this_property": ["HSE06 single point with band energies (22 atoms, 16 k-points, bands at 6 k-points, spin-polarised): 63 s on 32 vCPUs (Intel Xeon)."]}}